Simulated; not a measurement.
{"formula": "Na2Ga2Te3Se", "space_group": "C2", "property": "band gap", "method": {"name": "HSE06, without phonons or spin–orbit coupling, but for the values that name the coupling", "program": "dft", "known_error": "In our tests on 150 semiconductors to which it gave 1 to 4 eV, HSE06 missed the measured gap by 0.3 eV on average, and was up to about 1 eV too narrow in ionic ones."}, "notes": ["The change that spin–orbit coupling makes to the gap is from HSE06 made self-consistent with it.", "In our tests on 16 gaps under 4 eV, HSE06 with the coupling was 0.2 eV narrower than measured on average, and it can be 1 eV narrower in an ionic crystal."], "structure": {"cell": {"a": 11.927, "b": 7.109, "c": 6.978, "beta": 123.35}, "sites": [["Na", "4c", 0.1032, 0, 0.8426], ["Ga", "4c", 0.1216, 0.4724, 0.3802], ["Te", "2a", 0, 0.6686, 0], ["Te", "4c", 0.2488, 0.7243, 0.7019], ["Se", "2b", 0, 0.2904, 0.5]], "relaxed_in": "r²SCAN+rVV10", "starting_structure": "a calculated one from the Open Quantum Materials Database"}, "values": {"band_gap_eV": 2.42, "gap_type": "direct", "valence_top_at": "Γ", "conduction_bottom_at": "Γ", "least_direct_gap_eV": 2.42, "band_gap_with_spin_orbit_eV": 2.27, "least_direct_gap_with_spin_orbit_eV": 2.27}, "ground_state": {"method": "r²SCAN+rVV10", "program": "dft", "energy_above_hull_meV_per_atom": 20, "band_gap_eV": 2.07, "band_gap_with_spin_orbit_eV": 1.94, "magnetic_order": "none"}, "run_times": {"this_property": ["HSE06 single point with band energies, 2 runs (8 atoms): 12 s (16 k-points, bands at 1 k-point) and 16 s (48 k-points, bands at 2 k-points) on 16 vCPUs.", "HSE06+SOC single point with band energies (8 atoms, 16 k-points, bands at 1 k-point): 44 s on 16 vCPUs (AMD EPYC).", "Together these used 19 vCPU-minutes."]}}